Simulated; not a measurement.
{"formula": "GaOF", "space_group": "P4_12_12", "property": "electric field gradients and quadrupole couplings", "method": {"name": "r²SCAN", "program": "dft", "known_error": "In our tests on 74 crystals, 83 quadrupole couplings of various elements lay typically 10% from the measured ones, and within 25% four times in five, though small ones can be far off."}, "notes": ["The gradients are for atoms at rest. Vzz is the tensor's principal value of largest size. A coupling is the size of eQVzz/h, for the isotope's tabulated quadrupole moment Q (Stone, IAEA, INDC(NDS)-0833, 2021).", "The remaining notes are on the crystal's structure and ground state.", "The gap in r²SCAN is typically 20 to 30% too narrow, by our tests."], "caution": "Some of these results are doubtful; see the notes after them.", "structure": {"cell": {"a": 4.886, "c": 5.604}, "sites": [["Ga", "4a", 0.0648, 0.0648, 0], ["O", "4a", 0.3328, 0.3328, 0], ["F", "4a", 0.6895, 0.6895, 0]], "relaxed_in": "r²SCAN", "starting_structure": "a calculated one, made by putting other elements into a structure from the Materials Project or the Crystallography Open Database and relaxing it with the learned potential PET-OMat"}, "values": {"sites": {"Ga": {"Vzz_1e21_V_per_m2": -9.6, "asymmetry": 0.94, "Vzz_axis": "at 90° to its shortest bond (to O)", "isotope": "69Ga", "quadrupole_coupling_size_MHz": 39.7, "highest_NQR_line_MHz": 22.6}, "O": {"Vzz_1e21_V_per_m2": -10.8, "asymmetry": 0.15, "isotope": "17O", "quadrupole_coupling_size_MHz": 6.67, "highest_NQR_line_MHz": 1.99}, "F": {"Vzz_1e21_V_per_m2": -8.02, "asymmetry": 0.56}}}, "ground_state": {"method": "r²SCAN", "program": "dft", "energy_above_hull_meV_per_atom": 14, "magnetic_order": "none"}, "notes_on_the_results": {"notes": ["By Löwdin's projections, Ga's p orbital along the axis of Vzz holds 0.42 electrons, and the two across it 0.36 each on average. These counts move charge from anions to cations, so they compare only between sites with like neighbours, and to about 0.03 electron. In our tests an imbalance of under 0.2 electron followed the gradient poorly.", "Where the asymmetry is near 1, Vzz's sign and axis say little."]}, "run_times": {"this_property": ["r²SCAN single point with electric field gradients (12 atoms, 288 k-points): 10 s on 4 vCPUs (AMD EPYC).", "r²SCAN single point (12 atoms, 288 k-points): 10 s on 4 vCPUs (AMD EPYC).", "Together these used 80 vCPU-seconds."]}}